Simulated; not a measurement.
{"formula": "LiGaTe2", "space_group": "I-42d", "property": "an insulator's optical gap, which is its quasiparticle gap less the exciton's binding", "method": {"name": "G₀W₀ with the Wannier–Mott model, starting from the crystal as relaxed in r²SCAN+rVV10", "program": "dft", "as_run": ["Optical gap by G₀W₀, with the Wannier–Mott model in place of the Bethe–Salpeter equation, in the DFT code, from r²SCAN's states on its structure from r²SCAN+rVV10. Spin–orbit coupling, phonons and the ions' screening are left out."], "by_quantity": ["optical gap: G₀W₀ and the Wannier–Mott model, for the lowest exciton, which may be dark or indirect; estimated for the indirect exciton, with the direct one at 3.00 eV, and with the binding by the Wannier–Mott model"], "in_general": "The lowest singlet exciton's binding energy is taken off G₀W₀'s gap from r²SCAN, which copper can make 1 eV too low. Spin–orbit coupling, phonons and the ions' screening are left out. The result missed 45 measured optical gaps above 3 eV by 0.4 eV on average, against HSE06's 0.8. It was 0.3 eV too high in d⁰ and f⁰ oxides under 5 eV, probably partly because our basis is incomplete, and averaged 0.3 too low above 5 eV. The DFT code calculates the quasiparticle levels and solves the equation. Our own scripts extrapolate both in k-points and basis, subtract the binding from the gap, and use the Wannier–Mott formula for an exciton that is too wide.", "caveats": ["No parameter was fitted to measurement, but r²SCAN is G₀W₀'s usual start here because it came nearest to measured gaps in tests, which may have included this crystal."]}, "notes": ["Optical gap by G₀W₀, with the Wannier–Mott model in place of the Bethe–Salpeter equation, in the DFT code, from r²SCAN's states on its structure from r²SCAN+rVV10. Spin–orbit coupling, phonons and the ions' screening are left out."], "values": {"optical_gap_by_G₀W₀_and_the_Wannier–Mott_model_in_eV": "2.91 (estimated for the indirect exciton, with the direct one at 3.00 eV, and with the binding by the Wannier–Mott model)", "energy_of_the_lowest_direct_exciton_by_G₀W₀_and_the_Wannier–Mott_model_in_eV": 3, "excess_of_the_least_direct_gap_over_the_band_gap_by_G₀W₀_before_the_exciton_in_eV": 0.09, "binding_energy_of_the_exciton_that_the_optical_gap_counts_in_eV": "0.05 (by the Wannier–Mott model)", "band_gap_by_G₀W₀_before_the_exciton_in_eV": 2.96, "is_found_to_have_a_dark_or_weak_lowest_exciton_with_no_bright_line_within_0.4_eV_(counted_as_no_if_its_brightness_isn't_calculated)": false}, "structure": {"cell": {"a": 6.335, "c": 11.754}, "sites": [["Li", "4a", 0, 0, 0], ["Ga", "4b", 0, 0, 0.5], ["Te", "8d", 0.2654, 0.25, 0.125]], "relaxed_in": "r²SCAN+rVV10", "starting_structure": "a calculated one from the Materials Project"}, "notes_on_the_results": {"notes": ["Band gap by G₀W₀: 2.96 eV, indirect, from Γ to the zone-boundary point k = (0, 0, 1). The least direct gap is 3.05 eV, at Γ. Here k is in the reciprocal axes of the conventional cell.", "The bands' curvature at r²SCAN's least direct gap suggests an exciton with a radius of 21 Å, too wide for the equation's k-meshes, so the equation wasn't tried. The Wannier–Mott model stands in, with r²SCAN's masses and an electronic permittivity of 6.66 by perturbation theory. It gives a binding energy of 0.05 eV. The exciton's brightness isn't calculated.", "Optical gap: 2.91 eV, with a numerical error of about 0.06 eV. That is an estimate of the indirect exciton's energy. Only the direct exciton is calculated, which lies at 3.00 eV, and the indirect one is taken to be bound as strongly. Light makes an indirect exciton only with a phonon, so absorption begins weakly.", "Spin–orbit coupling narrows r²SCAN's gap by 0.22 eV, which isn't included."], "on_the_method": {"caveats": ["The bands' curvature at r²SCAN's least direct gap suggests an exciton with a radius of 21 Å, too wide for the equation's k-meshes, so the equation wasn't tried. The Wannier–Mott model stands in, with r²SCAN's masses and an electronic permittivity of 6.66 by perturbation theory. It gives a binding energy of 0.05 eV.", "Optical gap: 2.91 eV, with a numerical error of about 0.06 eV. That is an estimate of the indirect exciton's energy."], "uncertainty_of_the_calculation": {"optical gap": "0.06 eV"}}}, "run_times": {"this_calculation": ["G₀W₀@r²SCAN quasiparticle energies with their ground state, 5 runs (8 atoms): from 7 s (4 k-points, 583 bands, 100 eV screening cutoff) to 50 s (32 k-points, 583 bands, 100 eV screening cutoff) on 4 vCPUs (AMD EPYC), summing to 2.1 min.", "G₀W₀@r²SCAN quasiparticle energies with their ground state (8 atoms, 4 k-points, 2,301 bands, 260 eV screening cutoff): 44 s on 16 vCPUs (AMD EPYC).", "r²SCAN+rVV10 single point with band energies (8 atoms, 36 k-points, bands at 5 k-points): 6 s on 4 vCPUs (Intel Xeon 6975P-C).", "r²SCAN single point, 2 runs (8 atoms): 9 s (36 k-points) and 10 s (200 k-points) on 4 vCPUs.", "r²SCAN single point with band energies, 4 runs (8 atoms): from 6 s (36 k-points, bands at 2 k-points) to 17 s (200 k-points, bands at 53 k-points) on 4 vCPUs, summing to 46 s.", "r²SCAN DFPT permittivity and Born charges with their ground state (8 atoms, 5×5×5 k-mesh, 6×6×6 k-mesh for the field's response in a reduced basis, 10×10×10 k-mesh for the sum of the electric susceptibility): 82 s on 16 vCPUs (AMD EPYC).", "r²SCAN+SOC single point with band energies (8 atoms, 36 k-points, with a search for the band edges over many further k-points): 4 s on one H100 GPU.", "Together these used 47 vCPU-minutes and 4 s of an H100."]}}